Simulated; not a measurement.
{"formula": "Na3AgF7", "space_group": "Cm", "property": "relaxed structure and formation energy", "method": {"name": "r²SCAN", "program": "dft", "known_error": "On oxides and halides in our tests, it missed measured formation enthalpies by 0.07 eV per atom and volumes by 1% on average. Its competing phases and elements may have used any of our builds. Put on one zero, their energies agreed within 0.13 meV per atom in nine of ten, but about one magnetic run in fifty ended in another state."}, "notes": ["A learned potential took the relaxation's first steps, and DFT finished it. No distortion of lower symmetry was looked for, except any that an order of spins or orbitals brings, so the crystal may be unstable against one.", "The hull is built from a list of measured and predicted phases of these elements, in the same method. Most of those were relaxed by a learned potential and then loosely by DFT, which in a few left the potential's cell as it was.", "In our tests the cohesive energies of 22 transition metals missed by 0.4 eV per atom on average, and a compound carries its elements' errors in proportion.", "A label such as Na1 counts that element's sites, in the structure's order.", "The formation energy is relative to bcc Na, fcc Ag and F₂ molecules.", "Our list of phases has no other structure of this formula, so none was compared.", "Its gap is called direct or indirect in the zone of the magnetic cell, which is twice as large as the crystal's primitive cell and folds its bands.", "r²SCAN can choose the wrong magnetic order, or give one to a crystal that really has none."], "caution": "Some of these results are doubtful; see the notes after them.", "structure": {"cell": {"a": 7.947, "b": 7.407, "c": 6.041, "beta": 122.16}, "sites": [["Na", "2a", 0, 0, 0], ["Na", "4b", 0.0047, 0.2719, 0.5417], ["Ag", "2a", 0.4945, 0, 0.0344], ["F", "2a", 0.3409, 0, 0.233], ["F", "2a", 0.6682, 0, 0.8643], ["F", "2a", 1.0007, 0, 0.6465], ["F", "4b", 0.1387, 0.3028, 0.2743], ["F", "4b", 0.3546, 0.1932, 0.7882]], "relaxed_in": "r²SCAN", "before_relaxation": {"source": "a calculated one from the Alexandria database", "space_group": "Cm", "cell": {"a": 8.093, "b": 7.588, "c": 6.167, "beta": 121.94}, "sites": [["Na", "2a", 0, 0, 0], ["Na", "4b", 0.0034, 0.2732, 0.5417], ["Ag", "2a", 0.496, 0, 0.0371], ["F", "2a", 0.34, 0, 0.2329], ["F", "2a", 0.6685, 0, 0.8642], ["F", "2a", 0.9985, 0, 0.6427], ["F", "4b", 0.1394, 0.3005, 0.2781], ["F", "4b", 0.3541, 0.1942, 0.7886]]}}, "values": {"formation_energy_eV_per_atom": -2.075, "energy_above_hull_meV_per_atom": 36, "cohesive_energy_eV_per_atom": 3.19, "band_gap_eV": 0.25, "gap_is_direct": false, "least_direct_gap_eV": 0.3, "density_g_per_cm3": 3.42, "volume_Å3_per_atom": 13.68, "magnetic_order": "antiferromagnetic", "kind_of_order_is_decided_in_this_method": true, "net_moment_μB_per_formula_unit": 0.0, "dimensions_of_bonding": 3, "is_polar": true, "nearest_neighbours_Å": {"Ag–F": 1.93, "Na–F": 2.12}, "neighbours": {"Na1": "7 F at 2.14 to 2.65 Å", "Na2": "7 F at 2.12 to 2.52 Å", "Ag": "6 F at 1.93 to 2.12 Å [AgF₆ octahedron, angles 82 to 100°]", "F1, F2 and F5": "1 Ag at 1.93 to 2.12 Å and 3 Na at 2.29 to 2.56 Å", "F3": "3 Na (2 at 2.12 and 1 at 2.14 Å)", "F4": "1 Ag at 1.94 Å and 3 Na (1 at 2.37, 1 at 2.52 and 1 at 2.65 Å)"}, "shortest_distances_of_other_pairs_Å": {"Na–Na": 3.38, "Na–Ag": 3.46}, "lowest_mixture_of_other_formulas": [{"formula": "NaF", "space_group": "Fm-3m", "share_of_atoms": 0.364, "formation_energy_eV_per_atom": -2.951, "structure_is_from": "the Materials Project"}, {"formula": "NaAgF6", "space_group": "R-3", "share_of_atoms": 0.364, "formation_energy_eV_per_atom": -1.436, "structure_is_from": "Alexandria"}, {"formula": "NaAgF4", "space_group": "I4/mcm", "share_of_atoms": 0.273, "formation_energy_eV_per_atom": -1.89, "structure_is_from": "the Materials Project"}], "energy_above_that_mixture_meV_per_atom": 36}, "notes_on_the_results": {"notes": ["Through its 7 F, each Na shares edges with 6 Na and 2 Ag, and corners with 2 Na and 2 Ag. Through its 6 F, Ag shares edges with 6 Na, and corners with 6 Na.", "The relaxed crystal is itself among the listed phases, one from Alexandria.", "Without a U, the gap in r²SCAN of a compound with moments on an open d shell can be several times too narrow."]}, "run_times": {"relaxation_and_ground_state": ["The learned potential PET-MAD, first guess at the structure, which DFT may not use (11 atoms): 14 s on 4 vCPUs (AMD EPYC).", "r²SCAN single point, 4 runs (11 atoms): from 12 s (60 k-points, spin-polarised) to 24 s (120 k-points, light settings) on 4 vCPUs (Intel Xeon), summing to 66 s.", "r²SCAN single point, 9 runs (spin-polarised): from 6 s (22 atoms, 60 k-points, light settings) to 24 s (22 atoms, 144 k-points) on 16 vCPUs, summing to 1.9 min.", "r²SCAN relaxation (11 atoms, 120 k-points, spin-polarised, 8 steps): 10 s on 16 vCPUs (AMD EPYC).", "r²SCAN single point with band energies, 2 runs (22 atoms, 144 k-points, spin-polarised): 15 s (bands at 10 k-points) and 32 s (bands at 150 k-points) on 16 vCPUs (AMD EPYC).", "Together these used 51 vCPU-minutes."]}}